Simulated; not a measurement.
{"formula": "CaRhIn2", "space_group": "Cmcm", "property": "electric field gradients and quadrupole couplings", "method": {"name": "r²SCAN", "program": "dft", "known_error": "In our tests on 74 crystals, 83 quadrupole couplings of various elements lay typically 10% from the measured ones, and within 25% four times in five, though small ones can be far off."}, "notes": ["The gradients are for atoms at rest. Vzz is the tensor's principal value of largest size. A coupling is the size of eQVzz/h, for the isotope's tabulated quadrupole moment Q (Stone, IAEA, INDC(NDS)-0833, 2021).", "Spin–orbit coupling is left out, which can move the gradients at and beside In. In our tests it moved some heavy elements' by next to nothing, and Bi's in Bi₂Se₃ by over half."], "caution": "Some of these results are doubtful; see the notes after them.", "structure": {"cell": {"a": 4.357, "b": 10.37, "c": 7.864}, "sites": [["Ca", "4c", 0, 0.0635, 0.25], ["Rh", "4c", 0, 0.7838, 0.25], ["In", "8f", 0, 0.351, 0.0527]], "relaxed_in": "r²SCAN", "starting_structure": "a calculated one from the Alexandria database"}, "values": {"sites": {"Ca": {"Vzz_1e21_V_per_m2": -2.88, "asymmetry": 0.94, "isotope": "43Ca", "quadrupole_coupling_size_MHz": 2.85, "highest_NQR_line_MHz": 0.551}, "Rh": {"Vzz_1e21_V_per_m2": 4.4, "asymmetry": 0.16}, "In": {"Vzz_1e21_V_per_m2": 8.33, "asymmetry": 0.33, "Vzz_axis": "along b", "isotope": "115In", "quadrupole_coupling_size_MHz": 155, "highest_NQR_line_MHz": 25.7}}}, "ground_state": {"method": "r²SCAN", "program": "dft", "energy_above_hull_meV_per_atom": 0, "magnetic_order": "none"}, "notes_on_the_results": {"notes": ["By Löwdin's projections, In's p orbital along the axis of Vzz holds 0.71 electrons, and the two across it 0.74 each on average. These counts move charge from anions to cations, so they compare only between sites with like neighbours, and to about 0.03 electron. In our tests an imbalance of under 0.2 electron followed the gradient poorly.", "At Ca and Rh, a coarser mesh of k-points may change the gradient by up to a quarter, or by 0.04 × 10²¹ V/m² where it is small.", "Where the asymmetry is near 1, Vzz's sign and axis say little."]}, "run_times": {"this_property": ["r²SCAN single point with electric field gradients, 2 runs (8 atoms): 12 s (1,024 k-points) and 19 s (2,240 k-points) on 16 vCPUs (AMD EPYC).", "r²SCAN single point (8 atoms, 540 k-points): 32 s on 4 vCPUs (AMD EPYC).", "Together these used 10 vCPU-minutes."]}}